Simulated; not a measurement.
{"material": "amorphous Sr₅₀Zr₅₀ oxide", "nominal_atomic_percent": {"O": 60.0, "Sr": 20.0, "Zr": 20.0}, "how_its_cells_were_made": "The learned potential PET-MAD-S 1.6 cooled 6 melts of about 100 atoms (starting temperature 3900 to 4300 K) at 86 to 280 K/ps, with its pressure corrected to DFT's, to 45% of their starting temperature, and then to 300 K in a few ps. VASP, in r²SCAN+rVV10 without spin, then relaxed each glass's atoms and volume at 0 K. Springs kept the hot anions from pairing. So fast a quench leaves more disorder than a real glass has, and the composition may really crystallise or unmix.", "cell": "Number 1 of 6. One cell's values scatter about the glass's.", "atoms_in_the_cell": {"O": 60, "Sr": 20, "Zr": 20}, "structure": {"method": "A learned potential's quench, last relaxed in r²SCAN+rVV10 by our DFT code.", "cubic_cell_side_angstrom": 11.642, "positions_angstrom": {"O": [[1.82, 8.66, 2.14], [3.62, 6.75, 0.11], [3.34, 2.78, 10.53], [5.19, 6.48, 5.33], [10.2, 11.4, 8.25], [0.75, 3.06, 9.3], [4.94, 8.97, 1.97], [2.25, 6.6, 4.06], [11.43, 10.83, 1.87], [5.35, 9.94, 10.56], [6.69, 5.74, 8.48], [1.86, 1.67, 1.49], [3.62, 5.47, 8.86], [10.58, 7.73, 2.01], [8.86, 0.18, 3.36], [10.72, 4.2, 5.2], [10.87, 2.04, 2.69], [6.65, 0.06, 7.97], [3.54, 9.17, 4.49], [8.96, 6.12, 0.71], [8.15, 9.06, 1.47], [4.58, 0.98, 3.0], [11.2, 3.89, 0.47], [6.58, 6.88, 2.63], [2.51, 9.44, 7.1], [8.9, 5.31, 3.26], [7.09, 2.66, 2.67], [1.28, 4.69, 6.59], [2.38, 4.5, 1.28], [11.48, 8.83, 8.37], [6.45, 7.56, 11.34], [9.27, 6.15, 7.3], [8.27, 8.79, 8.54], [0.88, 7.11, 0.24], [9.91, 1.84, 10.94], [6.07, 9.15, 5.07], [8.63, 7.68, 4.54], [1.9, 0.12, 9.52], [4.33, 0.12, 6.19], [10.76, 10.27, 4.98], [10.02, 3.27, 7.95], [4.99, 3.03, 5.38], [11.29, 9.88, 10.95], [8.51, 4.12, 9.94], [11.34, 6.8, 5.37], [7.0, 0.91, 5.16], [1.58, 1.79, 7.0], [4.21, 2.39, 7.94], [5.43, 8.97, 7.83], [6.67, 11.44, 1.37], [1.58, 3.44, 4.01], [1.45, 11.43, 4.24], [10.9, 5.66, 10.2], [10.92, 1.46, 5.55], [4.25, 6.14, 2.63], [8.25, 10.73, 10.33], [5.87, 4.48, 0.4], [7.9, 4.57, 5.74], [6.97, 2.8, 7.83], [0.36, 5.44, 2.53]], "Sr": [[8.39, 6.67, 10.08], [2.09, 4.94, 10.55], [0.43, 0.73, 11.42], [11.56, 6.52, 7.84], [8.38, 10.32, 5.19], [1.12, 8.75, 4.71], [1.9, 9.43, 9.44], [4.05, 2.71, 1.18], [7.02, 7.46, 6.66], [6.21, 4.64, 3.99], [3.78, 4.83, 6.61], [4.81, 7.33, 9.51], [3.11, 10.73, 2.55], [0.52, 11.18, 6.85], [9.08, 11.39, 0.98], [8.27, 3.75, 0.89], [5.37, 3.82, 9.58], [8.53, 1.28, 8.98], [2.94, 1.64, 4.82], [9.06, 2.6, 4.34]], "Zr": [[5.72, 1.63, 6.64], [0.88, 5.28, 4.63], [8.12, 4.46, 7.78], [5.41, 6.32, 0.94], [9.46, 5.9, 5.16], [0.79, 3.19, 2.15], [10.54, 3.58, 10.06], [6.31, 9.54, 0.71], [4.97, 7.85, 3.89], [11.63, 2.98, 6.68], [8.55, 7.32, 2.5], [9.98, 9.81, 9.26], [0.15, 8.98, 1.14], [2.51, 1.91, 8.91], [11.16, 0.16, 3.76], [6.69, 10.12, 9.07], [10.96, 5.92, 0.75], [6.56, 0.85, 3.15], [4.3, 9.83, 6.28], [2.35, 6.46, 1.92]]}}, "density": {"method": "The volume that VASP's r²SCAN+rVV10 gave after the learned potential's quench.", "known_error": "It was 4% from the measured density (root mean square) in 45 oxide glasses and dense films.", "g_per_cm3": 4.77}, "thermal_conductivity": {"method": "Calculated by the harmonic theory of Allen and Feldman, in r²SCAN+rVV10 without spin, by our plane-wave PAW DFT code. That relaxed the cell's atoms again at its volume, to 0.003 eV/Å, and found its force constants by perturbation theory, at 500 eV and Γ. They were interpolated to 4×4×4 wavevectors, with the long-ranged forces of the Born charges. A mode's diffusivity sums its couplings to the others by the heat flux, and we gave that sum's delta function a Gaussian's standard deviation of 0.93 meV, which is four spacings of the lower half of the modes. The modes have Bose–Einstein statistics, and the structure is frozen at every temperature. Anharmonicity, the long free paths of sound waves, any electrons' heat and a film's interfaces are left out.", "known_error": "It usually reads low, and it failed its check on films. For about 55 bulk oxide glasses at room temperature, it gave a median 0.8 of the measured value, and 0.65 to 1.1 for eight in ten. About a quarter of those were measured as diffusivities, which we multiplied by our own heat capacities. For 19 oxide and nitride films the median was 0.8 too, but that range was 0.5 to 1.6, and it predicted the changes between one laboratory's films no better than assuming none. In–Zn and In–Ga–Zn oxides read 0.45 to 0.75, and no oxide of Hf or Zr could be checked. Other temperatures are nearly unchecked, and the cold values can be much lower still, as Si₃N₄'s was at 100 K.", "at_300_k_w_per_m_k": 0.741, "along_x_y_and_z_at_300_k_w_per_m_k": [0.752, 0.706, 0.765], "by_temperature_w_per_m_k": {"100 K": 0.422, "150 K": 0.555, "200 K": 0.643, "250 K": 0.701, "300 K": 0.741, "400 K": 0.789, "500 K": 0.815, "600 K": 0.83}}, "dielectric_response": {"method": "Perturbation theory in r²SCAN+rVV10 by our DFT code, on a shifted 2×2×2 mesh, with the ions' part from the harmonic modes at Γ. One soft mode can dominate that part in a cell.", "known_error": "These weren't themselves checked against measurements. In 356 oxide cells both constants were a median 2% above those of a method in VASP, whose static constant erred by about 25% against measured oxides. That one was 1.6 to 1.8 times too high for five of nine films with much La or Zr, and only 0.4 to 0.6 of the four highest measured constants, those of Nb₂O₅, SrTa₂O₆, LaLuO₃ and a bismuth borate.", "electronic_dielectric_constant": 3.7, "static_dielectric_constant": 16.6, "mean_born_charges_e": {"O": -2.37, "Sr": 2.49, "Zr": 4.62}}, "notes_on_the_results": {"remarks": ["1 of the 6 melts showed Bragg peaks at first, and ended amorphous only when cooled again, faster."]}, "run_times": ["r²SCAN+rVV10 relaxation, perturbation theory with a field and Allen–Feldman sums in our DFT code (100 atoms): 700 s on 16 vCPUs (AMD EPYC)."]}